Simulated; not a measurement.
{"subject": "Diffusion of one In adatom at a B step (with a triangular microfacet) of Hf(0001)", "series": ["Adatoms at a B step (with a triangular microfacet) of Hf(0001), in which the adatom changes", "In adatoms at a B step (with a triangular microfacet) of metals' close-packed faces, in which the substrate's metal changes"], "substrate": "The cell has Hf₁₀₈ and one adatom, in 9.48 × 22.45 Å at 90°, and is 26.1 Å high. It was cut from the hcp crystal (a = 3.160 Å in PBEsol, and r²SCAN+rVV10's c/a of 1.577), with close-packed rows along x, and its lowest 54 atoms are held. The slab is the vicinal (1 0 -1 8) face, whose straight steps have no kinks and lie only four or five rows apart. The clean slab was relaxed in each semilocal method, also from one random shake, which found nothing lower by over 0.02 eV. No other reconstruction was tried, whatever the real face does.", "method": {"PBEsol": "Plane-wave PAW in the DFT code, with a cutoff of 420 eV (the middle of a smooth one), 4 × 2 k-points shifted off Γ, Gaussian smearing of 0.15 eV extrapolated to zero, and a dipole correction. Sites and saddles were run without spin, unless a test of each found a lower magnetic state. Each site and saddle is converged to 0.03 eV/Å on DFT's own forces, and each saddle's DFT curvature along its path is negative or nearly zero, unless a doubt says otherwise. Forces had an SCF tolerance of 1e-6 eV an atom, which is looser than the default. Each energy had the default, and the program's search for lower electronic states. In a magnetic slab that search keeps the order of the slab's moments.", "r²SCAN+rVV10": "Converged in the same way at its own lattice constant (+0.8%), with a cutoff of 450 eV. Its points began at PBEsol's, and it had no search of its own for other sites or paths.", "RPBE": "Converged in the same way at its own lattice constant (+2.3%), with a cutoff of 420 eV. Its points began at PBEsol's, and it had no search of its own for other sites or paths.", "search": "The learned potential PET-MAD-S v1.6.0 and then PET-OMAD-S v1.0.0, corrected to this case's 44 PBEsol points, proposed the structures. From 23 unlike places it found 6 sites and traced 4 paths between sites, and 1 exchange with one surface atom, of which DFT followed the lowest if it came within about 0.6 eV of the hops. Every energy here is DFT's, but which sites a saddle joins, and the stability of each point in other directions, rest on that corrected potential.", "left_out": "The energies have no zero-point or thermal part, and no spin–orbit coupling. The cell is neutral, and the surface has no defects but those named."}, "known_errors": ["Against 5 measured barriers along steps, r²SCAN+rVV10's median error is 35% (0.27 eV), and against 10 measured Ehrlich–Schwoebel barriers it is 0.15 eV (120% of their mean size), with 0.68 eV the worst. PBEsol's are 39% and 136%, and RPBE's 30% and 98%. Always guessing the median measured value would err by 18% and 0.05 eV (44%), so both miss our marks. It was noticed afterwards that one measured descent probably counts from a trap at the step's brink. Counted so, r²SCAN+rVV10's median error falls to 0.10 eV (85%), which still misses. Real steps have kinks, at which descent can be easier. On flat faces, mostly of metals, r²SCAN+rVV10's barriers have a median error of 26% against 87 measurements, which misses our mark of 20%.", "Against 26 measured adsorption energies of metal atoms, nearly all on metals, r²SCAN+rVV10's median error is 26% (0.53 eV; always guessing the measured median gives 15%), and it binds too strongly in 21. That misses our mark of 10%.", "A harder search from other starts, begun on another potential, was made for 7 random cases of this sort (1 slower one had not ended, and may do worse). It changed none of 27 barriers by over 0.03 eV, and 1 more had a value in only one of the searches. Rearranged structures are only met by chance, and it met one over 0.1 eV below the usual search's lowest in none of those cases.", "In 4 random cases at steps, one more layer with a finer k-mesh and more vacuum changed barriers by a mean of 0.02 eV (4% of their mean size) and at most 0.05 eV, and adsorption energies by a mean of 0.01 eV (1% or less of their mean size) and at most 0.01 eV. It changed one case's Ehrlich–Schwoebel barriers by more, from +0.09 to -0.06 eV by a hop, and from -0.07 to -0.16 by exchange. Wider terraces weren't tried. "], "meanings": "An adsorption energy is from the clean slab and the free atom, and is negative where the atom binds. The terrace's hop runs along the step, between the first and second rows behind the edge's own. A barrier for descending counts from the lowest site at the brink, or from the terrace's if the brink has none. An Ehrlich–Schwoebel barrier is the descent's saddle less that of the terrace's hop. In an exchange the adatom takes the place of an atom of the edge, and pushes it out to the step's foot. Exchange on the terrace and along the foot isn't covered, though on some (100) faces it is the terrace's easier move.", "doubts": ["Some of these results are doubtful; see the notes after them."], "energies_eV": {"barrier for hopping on the terrace": {"PBEsol": 0.202, "r²SCAN+rVV10": 0.209}, "barrier for hopping along the step's foot": {"PBEsol": 0.291, "r²SCAN+rVV10": 0.4, "RPBE": 0.279}, "barrier for descending by a hop": {"PBEsol": 0.808, "r²SCAN+rVV10": 0.806, "RPBE": 0.701}, "Ehrlich–Schwoebel barrier, by a hop": {"PBEsol": 0.662, "r²SCAN+rVV10": 0.637, "RPBE": 0.558}, "barrier for descending by exchange": {"PBEsol": 0.318, "r²SCAN+rVV10": 0.346, "RPBE": 0.464}, "Ehrlich–Schwoebel barrier, by exchange": {"PBEsol": 0.172, "r²SCAN+rVV10": 0.178, "RPBE": 0.32}, "energy at the step's foot, from the terrace": {"PBEsol": -0.567, "r²SCAN+rVV10": -0.657, "RPBE": -0.441}, "adsorption energy at the step's foot": {"PBEsol": -3.766, "r²SCAN+rVV10": -3.91, "RPBE": -2.98}}, "agreement_between_methods": ["The barrier for hopping along the step's foot spans 0.121 eV among these 3 methods, or 37% of their mean size.", "The adsorption energy at the step's foot spans 0.930 eV among these 3 methods, or 26% of their mean size.", "Of descent by a hop and descent by exchange, descent by exchange is lower in PBEsol, r²SCAN+rVV10 and RPBE.", "They agree on the sign of each energy that more than one of them gives."], "rates_per_second": {"about": "At 25, 100, 250 and 400 °C, for crossing one copy of that saddle from the site that its barrier counts from, by transition-state theory with no tunnelling or recrossing. Every method takes PBEsol's prefactors, which treat the adatom alone, on a held slab, as a quantum harmonic oscillator. The prefactors haven't been checked against measurements, and an error of 0.1 eV in a barrier changes a rate 49-fold at 25 °C and 5.6-fold at 400 °C.", "hopping on the terrace": {"prefactor": "2.4e12, 2.4e12, 2.4e12, 2.4e12 (from vibrations of 1.6, 1.7 and 3.1 THz at the site, and 1.2 and 2.9 THz across the saddle)", "PBEsol": "9.4e8, 4.6e9, 2.8e10, 7.5e10", "r²SCAN+rVV10": "7.2e8, 3.7e9, 2.4e10, 6.6e10", "RPBE": "2.0e9, 8.2e9, 4.2e10, 1.0e11", "fastest_over_slowest": "2.8, 2.2, 1.8, 1.6"}, "hopping along the step's foot": {"prefactor": "1.5e12, 1.5e12, 1.5e12, 1.5e12 (from vibrations of 1.5, 2.9 and 3.0 THz at the site, and 2.7 and 3.2 THz across the saddle)", "PBEsol": "1.8e7, 1.8e8, 2.4e9, 1.0e10", "r²SCAN+rVV10": "2.6e5, 6.0e6, 2.1e8, 1.5e9", "RPBE": "2.9e7, 2.6e8, 3.1e9, 1.2e10", "fastest_over_slowest": "1.1e2, 43, 15, 8.1"}, "descending by a hop": {"prefactor": "1.6e12, 1.6e12, 1.6e12, 1.6e12 (from vibrations of 1.4, 1.5 and 3.1 THz at the site, and 1.5 and 2.9 THz across the saddle)", "PBEsol": "3.6e-2, 2.0e1, 2.7e4, 1.5e6", "r²SCAN+rVV10": "3.9e-2, 2.1e1, 2.8e4, 1.5e6", "RPBE": "2.3e0, 5.6e2, 2.9e5, 9.3e6", "fastest_over_slowest": "64, 28, 11, 6.3"}, "descending by exchange": {"prefactor": "2.4e12, 2.4e12, 2.4e12, 2.4e12 (assumed to be that for hopping on the terrace, so these rates may be tenfold off or more)", "PBEsol": "1.0e7, 1.2e8, 2.1e9, 1.0e10", "r²SCAN+rVV10": "3.5e6, 5.2e7, 1.1e9, 6.3e9", "RPBE": "3.5e4, 1.3e6, 8.3e7, 8.2e8", "fastest_over_slowest": "2.9e2, 94, 25, 12"}}, "sites_and_saddles_in_PBEsol": {"terrace site": {"nearest_neighbours_A": "1 Hf at 2.95, 2 Hf at 2.97", "distance_beyond_the_edge's_row_A": -4.44, "height_over_the_edge's_row_A": 2.37, "most_displaced_atom_of_the_slab": "Hf, by 0.06 Å", "adatom's_Hirshfeld_moment_muB": 0.0, "change_in_the_work_function_eV": -0.04, "atoms_around_the_adatom_A": "In 0.00 0.00 0.00; Hf -1.57 -0.46 -2.46; Hf 1.62 -0.46 -2.45; Hf 0.03 2.31 -1.87; Hf -3.14 2.27 -1.79; Hf 3.19 2.27 -1.79; Hf 0.03 -3.19 -2.94"}, "saddle on the terrace": {"energy_over_the_terrace_site_eV": 0.202, "nearest_neighbours_A": "1 Hf at 2.95, 1 Hf at 2.97, 1 Hf at 3.13", "distance_beyond_the_edge's_row_A": -3.7, "height_over_the_edge's_row_A": 2.43, "most_displaced_atom_of_the_slab": "Hf, by 0.08 Å", "adatom's_Hirshfeld_moment_muB": 0.0, "change_in_the_work_function_eV": -0.02, "adatom's_rough_share_of_the_motion_along_the_path": 0.92, "atoms_around_the_adatom_A": "In 0.00 0.00 0.00; Hf -0.21 -1.14 -2.72; Hf 1.36 1.58 -2.12; Hf -1.78 1.55 -2.06; Hf 2.90 -1.17 -2.59; Hf -3.34 -1.18 -2.61; Hf -0.22 4.12 -1.53"}, "site at the brink": {"energy_over_the_terrace_site_eV": 0.056, "nearest_neighbours_A": "1 Hf at 2.97, 1 Hf at 2.98, 1 Hf at 3.00", "distance_beyond_the_edge's_row_A": -1.67, "height_over_the_edge's_row_A": 2.41, "most_displaced_atom_of_the_slab": "Hf, by 0.06 Å", "adatom's_Hirshfeld_moment_muB": 0.0, "change_in_the_work_function_eV": 0.01, "atoms_around_the_adatom_A": "In 0.00 0.00 0.00; Hf 0.03 2.21 -1.98; Hf -1.54 -0.37 -2.52; Hf 1.59 -0.37 -2.51; Hf -3.13 2.16 -1.93; Hf 3.19 2.16 -1.93"}, "saddle of the descent by a hop": {"energy_over_the_terrace_site_eV": 0.864, "nearest_neighbours_A": "2 Hf at 2.93", "distance_beyond_the_edge's_row_A": 1.29, "height_over_the_edge's_row_A": 2.05, "most_displaced_atom_of_the_slab": "Hf, by 0.05 Å", "adatom's_Hirshfeld_moment_muB": 0.0, "change_in_the_work_function_eV": 0.04, "adatom's_rough_share_of_the_motion_along_the_path": 0.97, "atoms_around_the_adatom_A": "In 0.00 0.00 0.00; Hf 1.60 -0.78 -2.32; Hf -1.60 -0.78 -2.32; Hf 0.00 -3.39 -2.76; Hf 0.00 0.61 -4.41; Hf 1.58 3.22 -3.72; Hf -1.58 3.22 -3.72"}, "saddle of the descent by exchange": {"energy_over_the_terrace_site_eV": 0.374, "nearest_neighbours_A": "1 Hf at 2.87, 2 Hf at 2.95, 2 Hf at 3.29", "distance_beyond_the_edge's_row_A": -0.86, "height_over_the_edge's_row_A": 1.57, "most_displaced_atom_of_the_slab": "Hf, by 1.44 Å, with its neighbours 2 Hf at 2.86, 1 In at 2.87, 1 Hf at 3.16, 2 Hf at 3.17 Å", "adatom's_Hirshfeld_moment_muB": 0.0, "change_in_the_work_function_eV": 0.07, "adatom's_rough_share_of_the_motion_along_the_path": 0.29, "atoms_around_the_adatom_A": "In 0.00 0.00 0.00; Hf 0.00 2.62 -1.17; Hf 1.68 -1.60 -1.83; Hf -1.68 -1.60 -1.83; Hf 2.79 1.11 -1.34; Hf -2.79 1.11 -1.34; Hf 0.00 0.04 -3.63"}, "site at the step's foot": {"energy_over_the_terrace_site_eV": -0.567, "nearest_neighbours_A": "1 Hf at 3.03, 1 Hf at 3.04, 2 Hf at 3.06, 1 Hf at 3.10", "distance_beyond_the_edge's_row_A": 2.66, "height_over_the_edge's_row_A": 0.07, "most_displaced_atom_of_the_slab": "Hf, by 0.08 Å", "adatom's_Hirshfeld_moment_muB": 0.0, "change_in_the_work_function_eV": 0.1, "atoms_around_the_adatom_A": "In 0.00 0.00 0.00; Hf 0.05 -1.21 -2.77; Hf -1.52 1.50 -2.16; Hf -1.49 -2.61 -0.60; Hf 1.61 1.48 -2.14; Hf 1.59 -2.59 -0.60"}, "saddle along the step's foot": {"energy_over_the_terrace_site_eV": -0.277, "nearest_neighbours_A": "1 Hf at 2.84, 1 Hf at 2.89, 2 Hf at 3.38", "distance_beyond_the_edge's_row_A": 2.74, "height_over_the_edge's_row_A": 0.11, "most_displaced_atom_of_the_slab": "Hf, by 0.26 Å", "adatom's_Hirshfeld_moment_muB": 0.0, "change_in_the_work_function_eV": 0.07, "adatom's_rough_share_of_the_motion_along_the_path": 0.97, "atoms_around_the_adatom_A": "In 0.00 0.00 0.00; Hf 0.00 1.53 -2.39; Hf 0.00 -2.82 -0.64; Hf 1.56 -1.26 -2.72; Hf -1.56 -1.26 -2.72; Hf 3.13 1.36 -2.13; Hf -3.13 1.36 -2.13; Hf 3.15 -2.67 -0.67; Hf -3.15 -2.67 -0.67"}}, "clean_surface": {"work_function_eV": {"PBEsol": 4.03, "r²SCAN+rVV10": 4.02, "RPBE": 3.82}, "largest_Hirshfeld_moment_of_an_atom_muB": {"PBEsol": 0.0, "r²SCAN+rVV10": 0.84, "RPBE": 0.0}}, "free_atom": {"moment_muB": {"PBEsol": 1.0, "r²SCAN+rVV10": 1.0, "RPBE": 1.0}}, "notes_on_the_results": {"doubts": ["For the saddle along the step's foot, the program warned in RPBE that it couldn't rule out a lower magnetic state.", "The clean slab is magnetic in r²SCAN+rVV10 (up to 0.84 μB on an atom), but not in PBEsol and RPBE. That magnetism may be an error of the functional, which its values then carry."]}, "run_times": ["r²SCAN+rVV10 relaxation of a bulk metal in the DFT code (2 atoms): 16 s on 8 vCPUs (AMD EPYC).", "r²SCAN+rVV10 relaxation of a clean slab (108 atoms): 656 s on one H100.", "PBEsol relaxation of a bulk metal in the DFT code (2 atoms): 10 s on 8 vCPUs (AMD EPYC).", "PBEsol relaxation of a clean slab, 2 runs (108 atoms): 37 to 56 s each on one H100.", "search for sites and paths on the learned potential PET-MAD-S v1.6.0 (109 atoms): 250 s on 8 vCPUs (Intel Xeon).", "PBEsol single points that steer the search in the DFT code, 5 runs (109 atoms): 19 to 51 s each on one H100.", "search for sites and paths on the learned potential PET-OMAD-S v1.0.0, corrected to the DFT points so far, 5 runs (109 atoms): 167 to 393 s each on 8 vCPUs (AMD EPYC, Intel Xeon).", "PBEsol points that settle a minimum, and its search for lower states, in the DFT code, 4 runs (109 atoms): 58 to 71 s each on one H100.", "PBEsol points that settle a saddle, and its search for lower states, in the DFT code, 5 runs (109 atoms): 67 to 97 s each on one H100.", "PBEsol single point of a clean slab, with the search for lower states, in the DFT code (108 atoms): 53 s on one H100.", "PBEsol states of a free atom in the DFT code (1 atoms): 49 s on 8 vCPUs (AMD EPYC).", "PBEsol single points for the adatom's vibrations in the DFT code, 6 runs (109 atoms): 38 to 44 s each on one H100.", "r²SCAN+rVV10 single point of a clean slab, with the search for lower states, in the DFT code (108 atoms): 179 s on one H100.", "r²SCAN+rVV10 states of a free atom in the DFT code (1 atoms): 169 s on 8 vCPUs (AMD EPYC).", "r²SCAN+rVV10 points that settle a minimum, and its search for lower states, in the DFT code, 3 runs (109 atoms): 249 to 277 s each on one H100.", "r²SCAN+rVV10 points that settle a saddle, and its search for lower states, in the DFT code, 4 runs (109 atoms): 275 to 334 s each on one H100.", "RPBE relaxation of a bulk metal in the DFT code (2 atoms): 22 s on 8 vCPUs (AMD EPYC).", "RPBE relaxation of a clean slab, 2 runs (108 atoms): 85 to 247 s each on one H100.", "RPBE single point of a clean slab, with the search for lower states, in the DFT code (108 atoms): 235 s on one H100.", "RPBE states of a free atom in the DFT code (1 atoms): 86 s on 8 vCPUs (AMD EPYC).", "RPBE points that settle a minimum, and its search for lower states, in the DFT code, 3 runs (109 atoms): 226 to 263 s each on one H100.", "RPBE points that settle a saddle, and its search for lower states, in the DFT code, 4 runs (109 atoms): 278 to 571 s each on one H100."]}